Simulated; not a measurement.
{"formula": "AgMn3Cl8", "space_group": "C2/m", "property": "magnetic ground state among collinear orders", "method": {"name": "r²SCAN+U+rVV10 (U = 1.7 eV on Mn)", "program": "dft", "known_error": "On oxides and halides with a U in our tests, it told rightly whether a magnet has a net moment or is an antiferromagnet in 158 of 184, missed measured ordered moments by 0.3 μB on average, and gave an order to 10 of 11 that really have none. Its competing phases and elements may have used any of our builds. Put on one zero, their energies agreed within 0.13 meV per atom in nine of ten, but about one magnetic run in fifty ended in another state."}, "notes": ["The moments are spins alone, and a site's is that within a sphere whose radius is about 0.4 of its atom's shortest bond.", "A label such as Mn1 counts that element's sites, in the structure's order."], "caution": "Some of these results are doubtful; see the notes after them.", "structure": {"cell": {"a": 12.63, "b": 7.534, "c": 7.249, "beta": 127.3}, "sites": [["Ag", "2a", 0, 0, 0], ["Mn", "2b", 0, 0.5, 0], ["Mn", "4e", 0.25, 0.25, 0], ["Cl", "4i", 0.2438, 0, 0.2395], ["Cl", "4i", 0.2463, 0, 0.7581], ["Cl", "8j", 0.0023, 0.264, 0.7543]], "relaxed_in": "r²SCAN+U+rVV10 (U = 1.7 eV on Mn)", "starting_structure": "a calculated one from the Alexandria database"}, "values": {"magnetic_order": "antiferromagnetic", "kind_of_order_is_decided_in_this_method": false, "net_moment_μB_per_formula_unit": 0.0, "site_moments_μB": {"Ag": [0.36, -0.36], "Mn1": [4.47, -4.47], "Mn2": [4.46, -4.46], "Cl1": [0.18, -0.18], "Cl3": [0.05, -0.05]}, "list_of_orders": [{"order": "the ground state's order (spins opposed in all of the Mn1–Mn2 pairs at 3.69 Å, none of the Mn2–Mn2 pairs at 3.76 Å and all at 6.09 Å)", "energy_meV_per_magnetic_atom": -4.1}, {"order": "spins opposed in all of the Mn1–Mn2 pairs at 3.69 Å, none of the Mn2–Mn2 pairs at 3.76 Å and none at 6.09 Å", "energy_meV_per_magnetic_atom": -1.9}, {"order": "spins opposed in half of the Mn1–Mn2 pairs at 3.69 Å, none of the Mn2–Mn2 pairs at 3.76 Å and all at 6.09 Å", "energy_meV_per_magnetic_atom": -1.3}, {"order": "parallel spins on Mn1 and Mn2 with Ag opposed", "energy_meV_per_magnetic_atom": 0}]}, "ground_state": {"method": "r²SCAN+U+rVV10", "program": "dft", "energy_above_hull_meV_per_atom": 17}, "notes_on_the_results": {"notes": ["By their coarse meshes of k-points, the list's energies can be several meV off.", "The magnetic order is undecided, since the lowest states are too close to rank with confidence. One of them has a net moment of 5.8 μB per formula unit, and the values are for another. Spins are opposed in all of the Mn1–Mn2 pairs at 3.68 Å and in none of the Mn2–Mn2 pairs at 3.77 Å.", "This is the lowest state found from 24 collinear starts. The list's distances and energies, per Mn, are from rougher runs with fewer k-points, on the structure relaxed from parallel spins. With the two compared states relaxed and with the full k-points, this state lies 4.8 meV per Mn below the state whose large Mn spins are parallel. The list leaves out further states, from −0.7 up.", "The electrons with a U may settle in several states, and this is the lowest that a search found in this cell.", "The ground state's Fermi level lies about 0.4 eV below a gap of about 3.7 eV, with 2 holes between them for every 24 atoms.", "The crystal comes out as a metal with its U, which suits insulators: a U favours moments, and an order of charges or orbitals that would open a gap can be missed."]}}